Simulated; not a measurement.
{"formula": "La2Rh4InGa3", "space_group": "P-4m2", "property": "plasma frequency and Fermi velocity", "method": {"name": "r²SCAN", "program": "The DFT code and BoltzTraP2 26.3.1", "known_error": "In our tests on 28 metals, its plasma frequencies missed the measured ones by 13% in the median and were mostly too high, most of all in the magnets Fe and FeSn, at 1.7 and 2.6 times the measured."}, "notes": ["BoltzTraP2 interpolated the bands from 115 irreducible k-points. The sums over the Fermi surface are at 300 K, without spin–orbit coupling. The plasma frequency is Drude's, unscreened. All electrons are taken to have one mean free path λ, which isn't calculated. Correlations that make electrons heavier are left out."], "structure": {"cell": {"a": 4.355, "c": 10.304}, "sites": [["La", "2g", 0, 0.5, 0.2333], ["Rh", "1a", 0, 0, 0], ["Rh", "1b", 0.5, 0.5, 0], ["Rh", "2g", 0, 0.5, 0.6419], ["In", "1c", 0.5, 0.5, 0.5], ["Ga", "1d", 0, 0, 0.5], ["Ga", "2g", 0, 0.5, 0.883]], "relaxed_in": "r²SCAN", "starting_structure": "a calculated one from the Alexandria database"}, "values": {"plasma_frequency_eV": 3.79, "rms_fermi_velocity_1e5_m_per_s": 5.07, "resistivity_times_mean_free_path_1e-16_ohm_m2": 17.9, "lowest_plasma_frequency_eV": 2.88, "highest_plasma_frequency_eV": 4.17, "resistivity_times_mean_free_path_along_best_axis_1e-16_ohm_m2": 14.6, "resistivity_times_mean_free_path_along_worst_axis_1e-16_ohm_m2": 32.7}, "ground_state": {"method": "r²SCAN", "program": "dft", "energy_above_hull_meV_per_atom": 33, "magnetic_order": "none"}, "notes_on_the_results": {"notes": ["The plasma frequency is 4.17 eV in the ab plane and 2.88 along c, with a root mean square of 3.79. On their own k-mesh, these sums have 0.42 states per eV and atom at the Fermi level.", "The resistivity times λ is 14.6 × 10⁻¹⁶ Ω m² in the ab plane and 32.7 along c, with a harmonic mean of 17.9."]}, "run_times": {"this_property": ["r²SCAN single point with band energies (10 atoms, 256 k-points, bands at 50 k-points): 32 s on 4 vCPUs (AMD EPYC).", "r²SCAN single point with band energies, 2 runs (10 atoms, 256 k-points): 13 s (bands at 115 k-points) and 36 s (bands at 320 k-points) on 16 vCPUs (AMD EPYC).", "BoltzTraP2, band interpolation and Boltzmann transport, 2 runs (10 atoms, 9 bands): 6 s (50 irreducible k-points) and 7 s (115 irreducible k-points) on 4 vCPUs (AMD EPYC).", "Together these used 16 vCPU-minutes."]}}